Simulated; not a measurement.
{"formula": "Y2AuIn3", "space_group": "Pmm2", "property": "Mössbauer parameters", "of": {"nucleus": "197Au"}, "method": {"name": "r²SCAN", "program": "dft", "known_error": "Those of linear gold(I) were 11 to 38% too small, and those of square-planar gold(III) up to 1.9 mm/s off, most of all where the measured one is near zero. These runs use the DFT code's usual PAW data, as the ground state did."}, "notes": ["The hyperfine field rests on the calculated magnetic order, leaves out its orbital and dipolar parts, which can be as large, and isn't given as a value. It has hardly been tested at this nucleus, and may be several times off.", "Spin–orbit coupling is left out, which can move the gradients at and beside Au and In. In our tests it moved some heavy elements' by next to nothing, and Bi's in Bi₂Se₃ by over half.", "The gradients are those of the magnetic state, whose order, uneven filling of the orbitals or slight distortion can give a site a gradient or an asymmetry that the structure's symmetry forbids.", "The line was fitted to shifts from −1.47 to +2.45 mm/s, so one outside that range may be further off."], "caution": "The crystal's structure or ground state is in some doubt; see the notes after the results.", "values": {"sites": {"Au": {"isomer_shift_mm_per_s": null, "quadrupole_splitting_mm_per_s": 3.37, "Vzz_1e21_V_per_m2": 31.7, "asymmetry": 0.17, "Vzz_axis": "along a", "contact_hyperfine_field_T": null}}}, "structure": {"cell": {"a": 3.607, "b": 4.829, "c": 8.337}, "sites": [["Y", "1a", 0, 0, 0], ["Y", "1b", 0, 0.5, 0.4806], ["Au", "1c", 0.5, 0, 0.3192], ["In", "1c", 0.5, 0, 0.6472], ["In", "1d", 0.5, 0.5, 0.1622], ["In", "1d", 0.5, 0.5, 0.8229]], "relaxed_in": "r²SCAN", "starting_structure": "a calculated one from the Alexandria database"}, "ground_state": {"method": "r²SCAN", "program": "dft", "energy_above_hull_meV_per_atom": 61, "magnetic_order": "ferromagnetic", "kind_of_order_is_decided_in_this_method": false}, "notes_on_the_results": {"notes": ["The parameters are for atoms at rest. Velocities are for the γ ray of 77.3 keV. The splitting has the sign of eQVzz, for the ground level's tabulated quadrupole moment Q of +547 mb (Stone, IAEA, INDC(NDS)-0833, 2021).", "At Au the isomer shift comes out as +3.49 mm/s.", "At Au the calculation gives a contact hyperfine field of −4.1 T, counted as positive along the crystal's net spin moment.", "By Löwdin's projections in the DFT code, Au's d orbitals hold 9.62 electrons, and dxy + dx²−y² − (dxz + dyz)/2 − dz² is −0.07, with z along the axis of Vzz. These counts move charge from anions to cations, so they compare only between sites with like neighbours, and to about 0.03 electron. A positive imbalance makes Vzz more positive, but uneven p orbitals, which aren't counted, often outweigh it.", "The isomer shift is against a source in Pt, from the density at the nucleus by a straight line that is fitted to the measured shifts of 12 sites. It misses those by nearly a fifth of their range, so the shift isn't given as a value.", "The remaining notes are on the crystal's structure and ground state.", "The magnetic order is undecided, since a rougher run with opposed spins, which are slight within the atomic spheres, ended near or below parallel spins and wasn't followed up. DFT often gives a metal weak moments that the real one lacks, so this one's may not be real."]}, "run_times": {"this_property": ["r²SCAN single point with electric field gradients (6 atoms, 2,688 k-points, spin-polarised): 3.0 min on 16 vCPUs (Intel Xeon).", "r²SCAN single point with electric field gradients on a coarser k-mesh as a check (6 atoms, 1,300 k-points, spin-polarised): 3.1 min on 4 vCPUs (Intel Xeon).", "r²SCAN single point (6 atoms, 600 k-points, spin-polarised): 2.6 min on 4 vCPUs (Intel Xeon).", "Together these used 71 vCPU-minutes."]}}